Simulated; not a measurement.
{"formula": "SrMgAu5", "space_group": "I-4m2", "property": "relaxed structure and formation energy", "method": {"name": "r²SCAN", "program": "dft", "known_error": "On alloys and other crystals with few anions or none in our tests, it missed measured formation enthalpies by 0.05 eV per atom and volumes by 1.5% on average. Its competing phases and elements may have used any of our builds. Put on one zero, their energies agreed within 0.13 meV per atom in nine of ten, but about one magnetic run in fifty ended in another state."}, "notes": ["A learned potential took the relaxation's first steps, and DFT finished it. No distortion of lower symmetry was looked for, except any that an order of spins or orbitals brings, so the crystal may be unstable against one.", "The values with spin–orbit coupling rest on a further run, with no atom moved. All the others leave it out.", "The hull is built from a list of measured and predicted phases of these elements, in the same method. Most of those were relaxed by a learned potential and then loosely by DFT, which in a few left the potential's cell as it was.", "In our tests the cohesive energies of 22 transition metals missed by 0.4 eV per atom on average, and a compound carries its elements' errors in proportion.", "The states at the Fermi level are averaged over about 0.1 eV.", "A label such as Au1 counts that element's sites, in the structure's order.", "The formation energy is relative to fcc Sr (ferromagnetic in r²SCAN, unlike the real metal; the moments lower that metal by about 8 meV per Sr atom), hcp Mg and fcc Au.", "Our list of phases has no other structure of this formula, so none was compared."], "structure": {"cell": {"a": 7.224, "c": 5.413}, "sites": [["Sr", "2a", 0, 0, 0], ["Mg", "2c", 0, 0.5, 0.25], ["Au", "2d", 0, 0.5, 0.75], ["Au", "8g", 0.304, 0.304, 0]], "relaxed_in": "r²SCAN", "before_relaxation": {"source": "a calculated one, made by putting other elements into a structure from the Materials Project or the Crystallography Open Database and relaxing it with the learned potential PET-OMat", "space_group": "I-4m2", "cell": {"a": 7.278, "c": 5.476}, "sites": [["Sr", "2a", 0, 0, 0], ["Mg", "2c", 0, 0.5, 0.25], ["Au", "2d", 0, 0.5, 0.75], ["Au", "8g", 0.3045, 0.3045, 0]]}}, "values": {"formation_energy_eV_per_atom": -0.576, "energy_above_hull_meV_per_atom": 0, "cohesive_energy_eV_per_atom": 3.52, "band_gap_eV": 0.0, "states_at_fermi_level_per_eV_per_atom": 0.33, "unenhanced_sommerfeld_coefficient_mJ_per_K2_per_mol_of_atoms": 0.79, "density_g_per_cm3": 12.89, "volume_Å3_per_atom": 20.18, "magnetic_order": "none", "formation_energy_with_spin_orbit_eV_per_atom": -0.576, "band_gap_with_spin_orbit_eV": 0.0, "states_at_fermi_level_with_spin_orbit_per_eV_per_atom": 0.33, "dimensions_of_bonding": 3, "is_polar": false, "nearest_neighbours_Å": {"Mg–Au": 2.71, "Au–Au": 2.83, "Sr–Au": 3.11}, "neighbours": {"Sr": "12 Au (4 at 3.11 and 8 at 3.37 Å)", "Mg": "10 Au (2 at 2.71 and 8 at 2.94 Å)", "Au1": "2 Mg at 2.71 Å and 8 Au at 2.94 Å", "Au2": "6 Au (2 at 2.83, 2 at 2.92 and 2 at 2.94 Å), 2 Mg at 2.94 Å and 3 Sr (1 at 3.11 and 2 at 3.37 Å)"}, "shortest_distances_of_other_pairs_Å": {"Sr–Mg": 3.86}, "lowest_mixture_of_other_formulas": [{"formula": "MgAu3", "space_group": "Cmcm", "share_of_atoms": 0.571, "formation_energy_eV_per_atom": -0.408, "structure_is_from": "the Materials Project"}, {"formula": "SrAu2", "space_group": "Imma", "share_of_atoms": 0.429, "formation_energy_eV_per_atom": -0.793, "structure_is_from": "the Materials Project"}], "energy_above_that_mixture_meV_per_atom": -3}, "notes_on_the_results": {"notes": ["The relaxed crystal is itself among the listed phases, one built by analogy with a form of SrAu₅In.", "No lower state came from starting with parallel spins."]}, "run_times": {"relaxation_and_ground_state": ["The learned potential PET-MAD, first guess at the structure, which DFT may not use (7 atoms): 14 s on 4 vCPUs (Intel Xeon).", "r²SCAN single point, 5 runs (7 atoms): from 10 s (256 k-points, light settings) to 20 s (9×9×9 k-mesh) on 4 vCPUs (Intel Xeon), summing to 80 s.", "r²SCAN relaxation, 2 runs (7 atoms, 4 steps): 41 s (9×9×9 k-mesh) and 50 s (256 k-points) on 4 vCPUs.", "r²SCAN single point with band energies (7 atoms, 320 k-points, bands at 150 k-points): 86 s on 4 vCPUs (AMD EPYC 7R43).", "r²SCAN single point with density of states (7 atoms, 6×6×6 k-mesh, 12×12×12 k-mesh for the density of states): 29 s on 4 vCPUs (Intel Xeon).", "r²SCAN+SOC single point with density of states (7 atoms, 6×6×6 k-mesh, 12×12×12 k-mesh for the density of states): 37 s on 16 vCPUs (Intel Xeon).", "Together these used 30 vCPU-minutes."]}}